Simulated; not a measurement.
{"material": "ZrNCl on Mo₀.₂₅W₀.₇₅Te₂", "family": "stacked monolayers of unlike semiconductors", "design": {"first": "Mo0.25W0.75Te2", "second": "ZrNCl"}, "what": "The band offsets of one monolayer on another. The barrier for an electron is the second sheet's conduction edge less the first's, and for a hole the first's valence edge less the second's. Where a sheet's two faces are of different elements, the one named last faces the other sheet. A polar sheet's free structure may be given either way up. No sheet's stability was tested. Structures are Cartesian, in Å.", "method": "Each free sheet is relaxed in r²SCAN+rVV10 within its structure type, after a rough relaxation in PBEsol. Its band edges against the vacuum are HSE06's, with r²SCAN's shift by spin–orbit coupling. A slightly strained common cell, relaxed in r²SCAN+rVV10, adds the dipole that joining makes. It stands for a twisted or incommensurate stack, on which the spacing and binding depend. The sheets' mixing of states and screening of each other are left out, as are excitons, and an alloy is one ordered cell. All is in VASP, without spin polarisation.", "check_against_measurements": {"summary": "No barrier for electrons was scored against a measurement in this family. Five between dichalcogenides of Mo, W or Pt were missed by 0.07 eV on average (Baranowski 2017, Li 2021, Catanzaro 2023, Zhao 2024, Zhang 2025). The one that was found for another sheet, from MoS₂ into BN, is converted from two measurements for holes that disagree (Xing 2020, Huberich 2026), and the calculation is 1.3 eV under their mean. The barrier for holes failed its check, mostly through doubtful measurements that it missed by up to 2.8 eV, as from WSe₂ into SnS₂ (Zribi 2019). It was 0.4 to 0.5 eV too small into BN from three dichalcogenides (Ulstrup 2019, Sushko 2020, Magorrian 2022), and 0.4 too large from MoSe₂ into PbI₂ (Xiao 2020). From WS₂ into GaS it is 0.97 eV, against 0.58 for stoichiometric GaS and 0.92 for a sulphur-poor film (Lu 2021). The least change below is a guess from those misses. No binding energy was checked.", "properties": {"barrier for electrons": {"bar": "unchecked", "least_change_taken_as_resolved": "0.6 eV"}}, "failed": {"barrier for holes": "an error in a change of 1.12 eV, against a bar of 0.35 and 1.07 for predicting no change, mostly through three doubtful measurements among nine"}}, "warnings": ["The telluride alloy is in its prismatic form. Grown crystals with over about 8% of W are distorted semimetals instead (Rhodes et al., arXiv:1610.02480)."], "caution": "Some of these results are doubtful; see the notes after them.", "first": {"name": "Mo0.25W0.75Te2", "formula": "MoW3Te8", "structure_type": "trigonal prisms, with the metals ordered in a 2×2 cell", "edges_against_the_facing_vacuum_eV": {"r2SCAN": {"valence": -4.885, "conduction": -3.723}, "HSE06": {"valence": -5.062, "conduction": -3.582}, "HSE06_with_spin_orbit_shift": {"valence": -4.825, "conduction": -3.601}}, "edges_in_this_cell's_zone": ["K", "K"], "gap_eV": 1.223, "least_direct_gap_eV": 1.223, "vacuum_rise_from_far_to_facing_side_eV": -0.0, "before_relaxing": {"symbols": ["Te", "Mo", "Te", "Te", "W", "Te", "Te", "W", "Te", "Te", "W", "Te"], "cell": [[7.1788, 0.0, 0.0], [-3.5894, 6.217023, 0.0], [0.0, 0.0, 17.58497]], "positions": [[0.0, 2.072341, 7.0], [0.0, 0.0, 8.792485], [0.0, 2.072341, 10.58497], [-1.7947, 5.180853, 7.0], [-1.7947, 3.108512, 8.792485], [-1.7947, 5.180853, 10.58497], [3.5894, 2.072341, 7.0], [3.5894, 0.0, 8.792485], [3.5894, 2.072341, 10.58497], [1.7947, 5.180853, 7.0], [1.7947, 3.108512, 8.792485], [1.7947, 5.180853, 10.58497]]}, "relaxed": {"symbols": ["Te", "Mo", "Te", "Te", "W", "Te", "Te", "W", "Te", "Te", "W", "Te"], "cell": [[7.085691, 0.0, 0.0], [-3.542846, 6.136389, 0.0], [0.0, 0.0, 17.596653]], "positions": [[-0.0, 2.044153, 7.0], [-0.0, 0.0, 8.798326], [-0.0, 2.044153, 10.596653], [-1.772557, 5.114312, 7.0], [-1.767593, 3.070406, 8.798326], [-1.772557, 5.114312, 10.596653], [3.542846, 2.045463, 7.002985], [-0.0, 6.131966, 8.798326], [3.542846, 2.045463, 10.593668], [1.772557, 5.114312, 7.0], [1.767593, 3.070406, 8.798326], [1.772557, 5.114312, 10.596653]]}}, "second": {"name": "ZrNCl", "formula": "ZrNCl", "structure_type": "like β-ZrNCl", "edges_against_the_facing_vacuum_eV": {"r2SCAN": {"valence": -6.923, "conduction": -4.716}, "HSE06": {"valence": -7.365, "conduction": -4.481}, "HSE06_with_spin_orbit_shift": {"valence": -7.365, "conduction": -4.483}}, "edges_in_this_cell's_zone": ["Γ", "K"], "gap_eV": 2.881, "least_direct_gap_eV": 3.187, "vacuum_rise_from_far_to_facing_side_eV": -0.0, "before_relaxing": {"symbols": ["Cl", "Zr", "N", "N", "Zr", "Cl"], "cell": [[3.62, 0.0, 0.0], [-1.81, 3.135012, 0.0], [0.0, 0.0, 20.143708]], "positions": [[1.81, 1.045004, 7.0], [0.0, 0.0, 8.771854], [-0.0, 2.090008, 9.221854], [0.0, 0.0, 10.921854], [-0.0, 2.090008, 11.371854], [1.81, 1.045004, 13.143708]]}, "relaxed": {"symbols": ["Cl", "Zr", "N", "N", "Zr", "Cl"], "cell": [[3.605669, 0.0, 0.0], [-1.802835, 3.122601, 0.0], [0.0, 0.0, 20.232315]], "positions": [[1.802835, 1.040867, 7.0], [0.0, -0.0, 8.803427], [0.0, 2.081734, 9.259078], [0.0, -0.0, 10.973237], [0.0, 2.081734, 11.428889], [1.802835, 1.040867, 13.232315]]}}, "alignment": "type II, with electrons in ZrNCl and holes in Mo₀.₂₅W₀.₇₅Te₂, 0.24 eV apart", "barriers_from_first_into_second_eV": {"electron": -0.984, "hole": 2.643}, "stack": {"principal_strains": [[0.0301, 0.0301], [-0.0276, -0.0276]], "spacing_A": 3.591, "rigid_binding_meV_per_A2": 14.11, "rise_of_second_sheet_by_the_dipole_eV": -0.102, "before_relaxing": {"symbols": ["Te", "Mo", "Te", "Te", "W", "Te", "Te", "W", "Te", "Te", "W", "Te", "Te", "Mo", "Te", "Te", "W", "Te", "Te", "W", "Te", "Te", "W", "Te", "Te", "Mo", "Te", "Te", "W", "Te", "Te", "W", "Te", "Te", "W", "Te", "Cl", "Zr", "N", "N", "Zr", "Cl", "Cl", "Zr", "N", "N", "Zr", "Cl", "Cl", "Zr", "N", "N", "Zr", "Cl", "Cl", "Zr", "N", "N", "Zr", "Cl", "Cl", "Zr", "N", "N", "Zr", "Cl", "Cl", "Zr", "N", "N", "Zr", "Cl", "Cl", "Zr", "N", "N", "Zr", "Cl", "Cl", "Zr", "N", "N", "Zr", "Cl", "Cl", "Zr", "N", "N", "Zr", "Cl", "Cl", "Zr", "N", "N", "Zr", "Cl", "Cl", "Zr", "N", "N", "Zr", "Cl", "Cl", "Zr", "N", "N", "Zr", "Cl", "Cl", "Zr", "N", "N", "Zr", "Cl"], "cell": [[12.641837, 0.0, 0.0], [-6.320919, 10.948152, 0.0], [0.0, 0.0, 27.257968]], "positions": [[2.105623, 7.298768, 7.0], [-0.0, 7.298768, 8.798326], [2.105623, 7.298768, 10.596653], [5.268106, 9.124628, 7.0], [3.162737, 9.119515, 8.798326], [5.268106, 9.124628, 10.596653], [2.106973, 3.649383, 7.002985], [6.316362, 7.298768, 8.798326], [2.106973, 3.649383, 10.593668], [5.268106, 5.472907, 7.0], [3.162737, 5.478021, 8.798326], [5.268106, 5.472907, 10.596653], [2.105623, -0.0, 7.0], [0.0, 0.0, 8.798326], [2.105623, -0.0, 10.596653], [5.268106, 1.82586, 7.0], [3.162737, 1.820747, 8.798326], [5.268106, 1.82586, 10.596653], [-4.213946, 7.298768, 7.002985], [6.316363, -1e-06, 8.798326], [-4.213946, 7.298768, 10.593668], [-1.052813, 9.122291, 7.0], [-3.158182, 9.127405, 8.798326], [-1.052813, 9.122291, 10.596653], [8.426542, 3.649384, 7.0], [6.320919, 3.649384, 8.798326], [8.426542, 3.649384, 10.596653], [-1.052812, 5.475244, 7.0], [-3.158182, 5.470131, 8.798326], [-1.052812, 5.475244, 10.596653], [8.427892, -1e-06, 7.002985], [-0.004556, 3.649384, 8.798326], [8.427892, -1e-06, 10.593668], [-1.052812, 1.823523, 7.0], [9.483656, 1.828637, 8.798326], [-1.052812, 1.823523, 10.596653], [5.658469, 7.188047, 20.257968], [7.603367, 7.74949, 18.454541], [7.117143, 5.784437, 17.99889], [7.603367, 7.74949, 16.284731], [7.117143, 5.784437, 15.829079], [5.658469, 7.188047, 14.025653], [6.630918, 3.819384, 20.257968], [8.575817, 4.380828, 18.454541], [8.089592, 2.415775, 17.99889], [8.575817, 4.380828, 16.284731], [8.089592, 2.415775, 15.829079], [6.630918, 3.819384, 14.025653], [7.603367, 0.450722, 20.257968], [9.548266, 1.012166, 18.454541], [2.741122, 9.995265, 17.99889], [9.548266, 1.012166, 16.284731], [2.741122, 9.995265, 15.829079], [7.603367, 0.450722, 14.025653], [2.254897, 8.030212, 20.257968], [4.199796, 8.591656, 18.454541], [3.713571, 6.626603, 17.99889], [4.199796, 8.591656, 16.284731], [3.713571, 6.626603, 15.829079], [2.254897, 8.030212, 14.025653], [3.227346, 4.66155, 20.257968], [5.172245, 5.222993, 18.454541], [4.68602, 3.25794, 17.99889], [5.172245, 5.222993, 16.284731], [4.68602, 3.25794, 15.829079], [3.227346, 4.66155, 14.025653], [4.199795, 1.292888, 20.257968], [6.144694, 1.854331, 18.454541], [-0.66245, 10.837431, 17.99889], [6.144694, 1.854331, 16.284731], [-0.66245, 10.837431, 15.829079], [4.199795, 1.292888, 14.025653], [-1.148674, 8.872378, 20.257968], [0.796224, 9.433821, 18.454541], [0.309999, 7.468768, 17.99889], [0.796224, 9.433821, 16.284731], [0.309999, 7.468768, 15.829079], [-1.148674, 8.872378, 14.025653], [-0.176225, 5.503715, 20.257968], [1.768673, 6.065159, 18.454541], [1.282449, 4.100106, 17.99889], [1.768673, 6.065159, 16.284731], [1.282449, 4.100106, 15.829079], [-0.176225, 5.503715, 14.025653], [0.796224, 2.135053, 20.257968], [2.741122, 2.696497, 18.454541], [2.254898, 0.731444, 17.99889], [2.741122, 2.696497, 16.284731], [2.254898, 0.731444, 15.829079], [0.796224, 2.135053, 14.025653], [-4.552246, 9.714543, 20.257968], [-2.607347, 10.275987, 18.454541], [-3.093572, 8.310934, 17.99889], [-2.607347, 10.275987, 16.284731], [-3.093572, 8.310934, 15.829079], [-4.552246, 9.714543, 14.025653], [9.06204, 6.345881, 20.257968], [-1.634898, 6.907325, 18.454541], [-2.121123, 4.942272, 17.99889], [-1.634898, 6.907325, 16.284731], [-2.121123, 4.942272, 15.829079], [9.06204, 6.345881, 14.025653], [10.03449, 2.977219, 20.257968], [-0.662449, 3.538662, 18.454541], [11.493163, 1.573609, 17.99889], [-0.662449, 3.538662, 16.284731], [11.493163, 1.573609, 15.829079], [10.03449, 2.977219, 14.025653], [4.68602, 10.556709, 20.257968], [0.31, 0.17, 18.454541], [6.144694, 9.153099, 17.99889], [0.31, 0.17, 16.284731], [6.144694, 9.153099, 15.829079], [4.68602, 10.556709, 14.025653]]}, "relaxed": {"symbols": ["Te", "Mo", "Te", "Te", "W", "Te", "Te", "W", "Te", "Te", "W", "Te", "Te", "Mo", "Te", "Te", "W", "Te", "Te", "W", "Te", "Te", "W", "Te", "Te", "Mo", "Te", "Te", "W", "Te", "Te", "W", "Te", "Te", "W", "Te", "Cl", "Zr", "N", "N", "Zr", "Cl", "Cl", "Zr", "N", "N", "Zr", "Cl", "Cl", "Zr", "N", "N", "Zr", "Cl", "Cl", "Zr", "N", "N", "Zr", "Cl", "Cl", "Zr", "N", "N", "Zr", "Cl", "Cl", "Zr", "N", "N", "Zr", "Cl", "Cl", "Zr", "N", "N", "Zr", "Cl", "Cl", "Zr", "N", "N", "Zr", "Cl", "Cl", "Zr", "N", "N", "Zr", "Cl", "Cl", "Zr", "N", "N", "Zr", "Cl", "Cl", "Zr", "N", "N", "Zr", "Cl", "Cl", "Zr", "N", "N", "Zr", "Cl", "Cl", "Zr", "N", "N", "Zr", "Cl"], "cell": [[12.641837, 0.0, 0.0], [-6.320919, 10.948152, 0.0], [0.0, 0.0, 27.499494]], "positions": [[2.108718, 7.297098, 7.00106], [-0.001357, 7.296567, 8.757861], [2.105615, 7.290923, 10.517149], [5.268165, 9.122962, 7.002882], [3.166919, 9.114374, 8.762054], [5.268146, 9.119335, 10.527732], [2.105683, 3.648093, 7.008593], [6.311385, 7.2982, 8.763808], [2.10504, 3.648074, 10.521932], [5.267368, 5.474449, 7.002592], [3.164809, 5.475722, 8.76265], [5.266488, 5.472308, 10.528708], [2.106564, 0.002164, 7.002936], [-0.000519, 0.000169, 8.765728], [2.109926, 0.005868, 10.525328], [5.266972, 1.825873, 7.001748], [3.165256, 1.820353, 8.764379], [5.274156, 1.827102, 10.523352], [-4.216008, 7.299655, 7.007489], [-0.003484, 10.951205, 8.758477], [-4.218189, 7.3041, 10.518072], [-1.054844, 9.124968, 7.0], [-3.159985, 9.132544, 8.761262], [-1.052323, 9.127458, 10.511483], [8.4287, 3.64855, 7.002831], [6.322281, 3.651038, 8.763084], [8.427495, 3.650976, 10.527728], [-1.055531, 5.470994, 7.001787], [9.480301, 5.468982, 8.762086], [-1.062203, 5.474004, 10.519416], [2.109938, 10.948254, 7.007287], [-0.008208, 3.647136, 8.764831], [2.112618, 10.94374, 10.515093], [11.588027, 1.82464, 7.003917], [9.48655, 1.83165, 8.764801], [11.587098, 1.824015, 10.530003], [5.66072, 7.188013, 20.499309], [7.602152, 7.749351, 18.663138], [7.117415, 5.783674, 18.1719], [7.601843, 7.747881, 16.438862], [7.116623, 5.783729, 15.946145], [5.662645, 7.190299, 14.105946], [6.631837, 3.819625, 20.498636], [8.576157, 4.380133, 18.662906], [8.089455, 2.414586, 18.171703], [8.575009, 4.37984, 16.437497], [8.089009, 2.415742, 15.946126], [6.628083, 3.818571, 14.105923], [7.602487, 0.451754, 20.498832], [9.549672, 1.011905, 18.662954], [2.741494, 9.995618, 18.172296], [9.549371, 1.013154, 16.43773], [2.740985, 9.996259, 15.949888], [7.592917, 0.455406, 14.11837], [2.254014, 8.031435, 20.499132], [4.200119, 8.591929, 18.663507], [3.714498, 6.626621, 18.172253], [4.201445, 8.591724, 16.43874], [3.714798, 6.627434, 15.94647], [2.256131, 8.041003, 14.121845], [3.22735, 4.661432, 20.499127], [5.172714, 5.222895, 18.662632], [4.685459, 3.25865, 18.171377], [5.172256, 5.222387, 16.437775], [4.684959, 3.258399, 15.944954], [3.229886, 4.667665, 14.106976], [4.200423, 1.294475, 20.498744], [6.144549, 1.855571, 18.663508], [-0.662168, 10.837578, 18.172388], [6.143208, 1.856432, 16.439088], [-0.663401, 10.83853, 15.951678], [4.191709, 1.290179, 14.112286], [-1.148308, 8.871334, 20.498513], [0.796308, 9.433554, 18.664899], [0.310447, 7.468327, 18.173017], [0.796459, 9.43538, 16.441637], [0.309451, 7.469288, 15.954156], [-1.149055, 8.866739, 14.130036], [-0.176306, 5.503779, 20.499037], [1.770069, 6.064528, 18.66391], [1.282734, 4.099903, 18.172384], [1.770847, 6.065142, 16.44001], [1.282781, 4.100528, 15.947341], [-0.166705, 5.504983, 14.119899], [0.796375, 2.134499, 20.498947], [2.741328, 2.696696, 18.663701], [2.254992, 0.732373, 18.171718], [2.741193, 2.696395, 16.437854], [2.254533, 0.730697, 15.946971], [0.797216, 2.134427, 14.106343], [-4.551885, 9.714589, 20.499407], [-2.60674, 10.276898, 18.664515], [-3.094518, 8.311433, 18.1726], [-2.608976, 10.276284, 16.440214], [-3.094287, 8.309738, 15.951107], [-4.553437, 9.706582, 14.110395], [-3.579204, 6.345748, 20.498908], [-1.635729, 6.906719, 18.664127], [-2.121319, 4.942375, 18.171985], [-1.635698, 6.905706, 16.441333], [-2.121239, 4.94173, 15.947436], [-3.573496, 6.337884, 14.11415], [10.034814, 2.977399, 20.49918], [-0.662129, 3.539103, 18.662467], [11.494531, 1.574133, 18.171405], [-0.661578, 3.538695, 16.437618], [11.493523, 1.57392, 15.94515], [10.036468, 2.976564, 14.105111], [4.685466, 10.555004, 20.499494], [0.310215, 0.169348, 18.663034], [6.144775, 9.15266, 18.171735], [0.309417, 0.169064, 16.436516], [6.144368, 9.152024, 15.945216], [4.682631, 10.560931, 14.107671]]}}, "notes_on_the_results": {"warnings": ["Whatever its alignment is said to be, the junction has next to no gap, by HSE06's or r²SCAN's edges or at the k-points of the strained stack. Electrons can then cross between the sheets, which the stack's coarse k-mesh counts badly, so the dipole, the barriers and the type of alignment are unreliable."]}, "run_times": ["r²SCAN+rVV10 relaxation of a free sheet in VASP, on 5×5 k-points (12 atoms): 1,601 s on 16 vCPUs (AMD EPYC).", "r²SCAN and HSE06 bands of a free sheet in VASP, on 6×6 k-points (12 atoms): 385 s on 60 vCPUs (Intel Xeon).", "r²SCAN bands of a free sheet with spin–orbit coupling in VASP, on 6×6 k-points (12 atoms): 180 s on 60 vCPUs (Intel Xeon).", "r²SCAN+rVV10 relaxation of a free sheet in VASP, on 9×9 k-points (6 atoms): 599 s on 16 vCPUs (AMD EPYC).", "r²SCAN and HSE06 bands of a free sheet in VASP, on 18×18 k-points (6 atoms): 616 s on 16 vCPUs (AMD EPYC).", "r²SCAN bands of a free sheet with spin–orbit coupling in VASP, on 36×36 k-points (6 atoms): 454 s on 16 vCPUs (AMD EPYC).", "r²SCAN+rVV10 search for the stack's spacing in VASP, on 2×2 k-points (114 atoms): 3,428 s on 60 vCPUs (AMD EPYC).", "r²SCAN+rVV10 relaxation of the stack in VASP, on 2×2 k-points (114 atoms): 3,864 s on 60 vCPUs (AMD EPYC).", "r²SCAN+rVV10 energy and dipole of the stack in VASP, on 2×2 k-points (114 atoms): 2,693 s on 60 vCPUs (AMD EPYC).", "r²SCAN+rVV10 energy and dipole of the stack's lower sheet in VASP, on 2×2 k-points (36 atoms): 673 s on 60 vCPUs (AMD EPYC).", "r²SCAN+rVV10 energy and dipole of the stack's upper sheet in VASP, on 2×2 k-points (78 atoms): 2,874 s on 60 vCPUs (AMD EPYC)."]}